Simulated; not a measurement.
{"formula": "ZnZrNb2O8", "space_group": "P2", "property": "infrared spectrum", "method": {"name": "r²SCAN, from the harmonic vibrations at Γ and the Born charges", "program": "dft", "known_error": "In our tests of r²SCAN on 200 measured infrared and Raman lines of 41 crystals, half of the frequencies were within 1.6% and nine in ten within 7%, soft ones worst, but no intensity was compared with a measurement."}, "notes": ["By symmetry, the optical modes are 15A + 18B, seen in both Raman and infrared spectra.", "Only a few kinds of bond are examined in naming a mode's motion, so it may also stretch others.", "The lines are at their harmonic, transverse frequencies. Stability away from Γ wasn't calculated. Intensities are areas, averaged over directions and for a mole of the formula as it's written. A relative one has the largest as 100. Brackets give the direction of the field that is absorbed. Only the main shares of the kinetic energy are given.", "The remaining notes are on the crystal's structure and ground state.", "In a wide-gap oxide of Ti, V, Nb, Ta, Mo or W, the gap in r²SCAN is typically 0 to 15% below the measured edge of absorption, by our tests."], "caution": "Some of these results are doubtful; see the notes after them.", "values": {"infrared_active_lines": 33, "strongest_line_cm-1": 566, "its_intensity_km_per_mol": 2959, "total_intensity_km_per_mol": 18022, "highest_polar_longitudinal_frequency_cm-1": 840, "lines": [{"frequency_cm-1": 107, "symmetry": "B (⊥ b)", "relative_intensity": 10, "raman_active": true, "kinetic_energy": "Nb 47%, Zr 23%, Zn 19%"}, {"frequency_cm-1": 112, "symmetry": "A (∥ b)", "relative_intensity": 0, "raman_active": true, "kinetic_energy": "Zn 53%, Nb 22%, Zr 17%"}, {"frequency_cm-1": 124, "symmetry": "B (⊥ b)", "relative_intensity": 10, "raman_active": true, "kinetic_energy": "O 45%, Zn 27%, Zr 19%"}, {"frequency_cm-1": 156, "symmetry": "B (⊥ b)", "relative_intensity": 7, "raman_active": true, "kinetic_energy": "Zn 37%, Zr 25%, Nb 21%"}, {"frequency_cm-1": 158, "symmetry": "A (∥ b)", "relative_intensity": 13, "raman_active": true, "kinetic_energy": "Nb 29%, Zn 27%, Zr 22%"}, {"frequency_cm-1": 173, "symmetry": "B (⊥ b)", "relative_intensity": 28, "raman_active": true, "kinetic_energy": "Zn 45%, O 33%, Nb 17%"}, {"frequency_cm-1": 179, "symmetry": "B (⊥ b)", "relative_intensity": 29, "raman_active": true, "kinetic_energy": "O 74%"}, {"frequency_cm-1": 198, "symmetry": "B (⊥ b)", "relative_intensity": 10, "raman_active": true, "kinetic_energy": "O 56%, Nb 26%"}, {"frequency_cm-1": 218, "symmetry": "B (⊥ b)", "relative_intensity": 8, "raman_active": true, "kinetic_energy": "Nb 43%, O 37%"}, {"frequency_cm-1": 238, "symmetry": "A (∥ b)", "relative_intensity": 1, "raman_active": true, "kinetic_energy": "O 60%, Nb 18%, Zr 18%"}, {"frequency_cm-1": 254, "symmetry": "B (⊥ b)", "relative_intensity": 40, "raman_active": true, "kinetic_energy": "O 66%, Nb 26%"}, {"frequency_cm-1": 273, "symmetry": "A (∥ b)", "relative_intensity": 7, "raman_active": true, "kinetic_energy": "O 47%, Nb 40%"}, {"frequency_cm-1": 291, "symmetry": "A (∥ b)", "relative_intensity": 33, "raman_active": true, "kinetic_energy": "O 87%"}, {"frequency_cm-1": 298, "symmetry": "B (⊥ b)", "relative_intensity": 5, "raman_active": true, "kinetic_energy": "O 87%"}, {"frequency_cm-1": 316, "symmetry": "B (⊥ b)", "relative_intensity": 18, "raman_active": true, "kinetic_energy": "O 50%, Nb 31%"}, {"frequency_cm-1": 329, "symmetry": "A (∥ b)", "relative_intensity": 7, "raman_active": true, "kinetic_energy": "O 91%"}, {"frequency_cm-1": 341, "symmetry": "B (⊥ b)", "relative_intensity": 28, "raman_active": true, "kinetic_energy": "O 53%, Nb 26%, Zr 17%"}, {"frequency_cm-1": 359, "symmetry": "A (∥ b)", "relative_intensity": 7, "raman_active": true, "kinetic_energy": "O 89%"}, {"frequency_cm-1": 386, "symmetry": "A (∥ b)", "relative_intensity": 6, "raman_active": true, "kinetic_energy": "O 99%"}, {"frequency_cm-1": 393, "symmetry": "B (⊥ b)", "relative_intensity": 16, "raman_active": true, "kinetic_energy": "O 89%"}, {"frequency_cm-1": 430, "symmetry": "A (∥ b)", "relative_intensity": 43, "raman_active": true, "kinetic_energy": "O 91%", "motion": "stretches Nb–O"}, {"frequency_cm-1": 462, "symmetry": "B (⊥ b)", "relative_intensity": 16, "raman_active": true, "kinetic_energy": "O 91%"}, {"frequency_cm-1": 464, "symmetry": "B (⊥ b)", "relative_intensity": 4, "raman_active": true, "kinetic_energy": "O 93%", "motion": "stretches Nb–O"}, {"frequency_cm-1": 482, "symmetry": "A (∥ b)", "relative_intensity": 15, "raman_active": true, "kinetic_energy": "O 97%", "motion": "stretches Nb–O"}, {"frequency_cm-1": 484, "symmetry": "B (⊥ b)", "relative_intensity": 95, "raman_active": true, "kinetic_energy": "O 83%, Nb 16%", "motion": "stretches Nb–O"}, {"frequency_cm-1": 545, "symmetry": "A (∥ b)", "relative_intensity": 10, "raman_active": true, "kinetic_energy": "O 94%"}, {"frequency_cm-1": 566, "symmetry": "B (⊥ b)", "relative_intensity": 100, "raman_active": true, "kinetic_energy": "O 84%", "motion": "stretches Nb–O"}, {"frequency_cm-1": 579, "symmetry": "A (∥ b)", "relative_intensity": 11, "raman_active": true, "kinetic_energy": "O 98%", "motion": "stretches Nb–O"}, {"frequency_cm-1": 619, "symmetry": "A (∥ b)", "relative_intensity": 2, "raman_active": true, "kinetic_energy": "O 92%", "motion": "stretches Nb–O"}, {"frequency_cm-1": 625, "symmetry": "B (⊥ b)", "relative_intensity": 13, "raman_active": true, "kinetic_energy": "O 91%", "motion": "stretches Nb–O"}, {"frequency_cm-1": 654, "symmetry": "B (⊥ b)", "relative_intensity": 6, "raman_active": true, "kinetic_energy": "O 85%", "motion": "stretches Nb–O"}, {"frequency_cm-1": 761, "symmetry": "A (∥ b)", "relative_intensity": 10, "raman_active": true, "kinetic_energy": "O 100%", "motion": "stretches Nb–O"}, {"frequency_cm-1": 832, "symmetry": "A (∥ b)", "relative_intensity": 0, "raman_active": true, "kinetic_energy": "O 97%", "motion": "stretches Nb–O"}]}, "structure": {"cell": {"a": 4.822, "b": 5.733, "c": 5.06, "beta": 91.12}, "sites": [["Zn", "1a", 0, 0, 0], ["Zr", "1b", 0, 0.3766, 0.5], ["Nb", "1c", 0.5, 0.5244, 0], ["Nb", "1d", 0.5, 0.8899, 0.5], ["O", "2e", 0.233, 0.0843, 0.3406], ["O", "2e", 0.2424, 0.3191, 0.838], ["O", "2e", 0.2771, 0.5901, 0.3168], ["O", "2e", 0.285, 0.8039, 0.8114]], "relaxed_in": "r²SCAN", "starting_structure": "a calculated one from the Materials Project"}, "ground_state": {"method": "r²SCAN", "program": "dft", "energy_above_hull_meV_per_atom": 17, "magnetic_order": "none"}, "notes_on_the_results": {"notes": ["The second strongest line, at 484 cm⁻¹, is 95% as strong as the strongest, so a small error could make them change places.", "The Born charges, as means over directions and each element's atoms, are 2.79 for Zn, 6.27 for Zr, 6.31 for Nb and −2.71 for O. A line's dipole needn't follow from the mean Born charges, since their principal values run from −5.20 to −1.19 for O."]}, "run_times": {"this_property": ["r²SCAN DFPT Γ-point phonons, permittivity and Born charges with their ground state (12 atoms, 72 k-points, further k-points of its own for the field's response): 29 s on 16 vCPUs (AMD EPYC)."]}}